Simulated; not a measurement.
{"property": "formation energy and charge levels of a defect in a 2D semiconductor or insulator", "host": "monolayer MoSe₂ (2H)", "formula": "MoSe2", "defect": "Ir on a site of Se", "symbol": "Ir_Se", "series": ["Atoms on a site of Se, in monolayer MoSe₂, with what is put in changing", "Monolayers with Ir on the site of an anion, with the host changing"], "method": "Plane-wave PAW DFT in our DFT code, on a free-standing monolayer that repeats only in its plane, with no symmetry and no vibrations. r²SCAN+rVV10 made 70 rough relaxations in a cell of 48 sites at one k-point, from different sites, remade bonds, random moves and net spins, and from the lowest neutral shapes among 120 relaxations in a learned potential. The search had no starts from the learned potential PET-MAD. In 3,051 other cases its starts gave a neutral form over 0.1 eV (4% of a typical gap) below the other first starts' in 1.0%, and such a form of another defect in 2.4%. That test covered only neutral states. r²SCAN+rVV10 relaxed the lowest few at each charge in the main cell of 108 sites at Γ, and HSE06, which has no dispersion here, relaxed the lowest few of those, and each charge's shape at the next. r²SCAN+rVV10 also tried HSE06's lowest. rev-vdW-DF2 relaxed only r²SCAN+rVV10's lowest, or failing that HSE06's. Each of these three functionals has its own lattice, which is held. Forces were brought under 0.025 eV/Å. The charges from −2 to +2 were tried. The screened hybrid is a single point on HSE06's structure. It is r²SCAN with a share of exact exchange that follows the sheet's calculated screening, from 6% at short range to 100% at long range. Spin–orbit coupling is only in the values that name it, which are single points with any moment along the normal. Each listed charge's lowest state in the main cell was tested by our DFT code's search for lower electronic states. A charged cell is corrected to a lone defect by our own form of the dielectric-slab correction (after Komsa and others, Phys. Rev. X 4, 031044), with r²SCAN+rVV10's static polarisabilities and the far atoms' potentials.", "lab_check_and_known_error": "This kind missed its lab check for levels, sites and ionisation energies, and passed it for the type of doping. The levels were measured by tunnelling in Mo and W dichalcogenides on substrates, while these sheets are free, and are themselves uncertain by 0.1 to 0.35 eV. With spin–orbit shifts added, HSE06's one-electron levels missed 21 measured depths by 0.30 eV on average (14% of the gap, against a mark of 10%), mostly by being shallower, and ordered 87% of clearly different pairs rightly. Its charge transition levels missed 12 by 0.29 eV (15%), the screened hybrid's by 0.27 (14%), and both ordered only 55% rightly. HSE06 had the measured type of doping in 24 of 26 cases, and the site, shape or spin in 10 of 14, some of them measured on thicker crystals, and two hosts' ionisation energies missed by 3% on average. Before doubtful measurements were set aside those were 25 of 29, 10 of 15 and, for three hosts, 6%. No formation energy was checked against a measurement. In r²SCAN+rVV10, and mostly in Mo and W dichalcogenides, a cell about twice as large moved formation energies and levels by 0.02 eV on average (under 1% of the mean energy or gap), though a shallow carrier's can move by 0.2. In that functional VASP repeated 49 formation energies to 0.02 eV on average (0.7% of their mean size), and 99 levels to under 0.01 eV (0.3% of the gap). In 59 cases from across this kind, a search with three times the starts found an HSE06 state that was over 0.1 eV lower (4% of a typical gap) at 10 of 195 charges, by up to 0.85 eV, though at none in a Mo or W dichalcogenide.", "definitions": "A defect counts as named while its guests stay near their sites and no other atom leaves its own by most of a bond. Other defects of the same atoms, such as swaps, weren't searched in full. Charge transition levels are thermodynamic, between the lowest shapes and spins found at each charge, and include the weakly screened energy of charging a sheet in vacuum. Of the band gaps, only the screened hybrid's and G₀W₀'s have that energy too, so a level just beyond another method's edge (a negative depth) can be inside a free sheet's gap. The screened hybrid's depths can be a few tenths of an eV too large, as its gap is mostly wider than G₀W₀'s and lacks spin–orbit coupling. A substrate or a dielectric would narrow the gap, and make donors and acceptors shallower. A carrier spreads over the cell if its mean weight on the outer half of the atoms is over 60% of that on all. A charge that is only such a carrier isn't counted, and a method that doesn't hold a charge has no value for its levels. A defect that is positive at mid-gap acts as a donor, and one that is negative as an acceptor, while a neutral one may still be a deep trap. There two charges are given where a level lies within 0.1 eV, and a neutral defect's spread carrier counts as given up. The screening length is 2π times the in-plane polarisability. One-electron levels are Kohn–Sham eigenvalues above that method's valence band, aligned by the far atoms with no charge correction. They're among the ten bands on either side of the last filled one, less those that spread over the cell. Without spin or spin–orbit coupling each holds two electrons. HSE06's solid reservoirs have r²SCAN+rVV10's cells, which are scaled to its own minimum unless they hold layers, chains or molecules. In a limit that is rich in one of the host's elements, the monolayer sets the other's, and no further compound is considered. A method in which the monolayer is unstable against its elements has no such limits. Heights count from the bent sheet, and nearest atoms are in Å from the defect's middle, with z along the normal. Moments are Hirshfeld's. A small v is a vacancy.", "notes": ["HSE06 suits metals poorly, so its formation energies that rest on metallic Ir are less sure, though the levels don't rest on that. In HSE06, r²SCAN+rVV10 and rev-vdW-DF2 that metal has a cohesion of about 6.4, 7.6 and 7.7 eV an atom.", "Ir_Se(+1) is counted, in r²SCAN+rVV10 and the runs that start from it, with a net spin of 2 μB and another shape. There: One Ir lies 0.14 Å inwards from a site of Se, with 3 Mo at 2.50 Å.", "Ir_Se(+1) has another spin within 0.05 eV in HSE06, so its spin is undecided.", "In r²SCAN+rVV10 the level to the charge +2 lies well inside the valence band, and isn't listed.", "In r²SCAN+rVV10 the level to the charge -2 lies well inside the conduction band, and isn't listed."], "host_values": {"lattice_constants_Å": {"HSE06": [3.281], "r²SCAN+rVV10": [3.304], "rev-vdW-DF2": [3.304]}, "bonds_in_HSE06_Å": {"Mo–Se": [2.51]}, "band_gap_eV": {"HSE06": 1.98, "screened hybrid": 2.44, "r²SCAN+rVV10": 1.57, "rev-vdW-DF2": 1.49, "r²SCAN+rVV10 with spin–orbit coupling": 1.46, "G₀W₀ from r²SCAN, on HSE06's structure": 2.18}, "valence_band_from_the_vacuum_eV": {"HSE06": -5.72, "screened hybrid": -5.99, "r²SCAN+rVV10": -5.58, "rev-vdW-DF2": -5.53, "r²SCAN+rVV10 with spin–orbit coupling": -5.48}, "static_screening_length_in_r²SCAN+rVV10_Å": 49.5, "carriers_trapped_by_the_perfect_sheet": {"about": "In the same cells and methods, the sheet with no defect was searched for a pair of holes or of electrons that traps itself, from joined atoms and broken bonds, and in HSE06 for a single carrier, from a few distortions. A positive depth means that they are lower trapped than in the band, and a negative one that the state is metastable. No barrier to trapping was calculated, and none of this was checked against a measurement.", "states": [{"carriers": "an electron", "structure_in_HSE06": "No bond is made or broken. The largest moment is 0.53 μB, on Mo.", "transition": "(0/-1)", "below_the_conduction_band_eV": {"HSE06": -0.29, "screened hybrid": -0.07}}]}, "formation_energy_eV_per_formula_unit": {"HSE06": -2.31, "r²SCAN+rVV10": -2.05, "rev-vdW-DF2": -1.85}}, "formation_energy_when_neutral_eV": {"from fcc Ir and solid Se (P3_121)": {"HSE06": 4.5, "r²SCAN+rVV10": 4.72, "rev-vdW-DF2": 4.44}, "on the two limits": "They are lower bounds, since a guest's own compounds with the host's elements may form first, which can raise them by several eV.", "Mo-rich, with Ir from fcc Ir": {"HSE06": 3.34, "r²SCAN+rVV10": 3.69, "rev-vdW-DF2": 3.51}, "Se-rich, with Ir from fcc Ir": {"HSE06": 4.5, "r²SCAN+rVV10": 4.72, "rev-vdW-DF2": 4.44}}, "charge_with_the_Fermi_level_at_mid_gap": {"HSE06": "0", "screened hybrid": "0", "r²SCAN+rVV10": "0", "rev-vdW-DF2": "0"}, "charges_stable_within_the_gap": {"HSE06": [1, 0, -1], "screened hybrid": [1, 0, -1]}, "charge_transition_levels": [{"transition": "(+1/0)", "caution": "Some of these results are doubtful; see the notes after them.", "from_the_vacuum_eV": {"HSE06": -5.56, "screened hybrid": -5.53, "r²SCAN+rVV10": -5.49, "rev-vdW-DF2": -5.53, "r²SCAN+rVV10 with spin–orbit coupling": -5.51}, "above_the_valence_band_eV": {"HSE06": 0.16, "screened hybrid": 0.46, "r²SCAN+rVV10": 0.09, "rev-vdW-DF2": 0.01, "r²SCAN+rVV10 with spin–orbit coupling": -0.03}, "below_the_conduction_band_eV": {"HSE06": 1.82, "screened hybrid": 1.98, "r²SCAN+rVV10": 1.48, "rev-vdW-DF2": 1.49, "r²SCAN+rVV10 with spin–orbit coupling": 1.49}, "notes_on_the_results": {"caution": ["At the charge +1, r²SCAN+rVV10 has another shape or spin than HSE06, and rev-vdW-DF2 starts from that."]}}, {"transition": "(0/-1)", "from_the_vacuum_eV": {"HSE06": -4.42, "screened hybrid": -4.47, "r²SCAN+rVV10": -4.51, "rev-vdW-DF2": -4.61, "r²SCAN+rVV10 with spin–orbit coupling": -4.47}, "above_the_valence_band_eV": {"HSE06": 1.31, "screened hybrid": 1.52, "r²SCAN+rVV10": 1.07, "rev-vdW-DF2": 0.92, "r²SCAN+rVV10 with spin–orbit coupling": 1.01}, "below_the_conduction_band_eV": {"HSE06": 0.67, "screened hybrid": 0.92, "r²SCAN+rVV10": 0.5, "rev-vdW-DF2": 0.57, "r²SCAN+rVV10 with spin–orbit coupling": 0.45}}], "agreement_of_the_methods": "HSE06, r²SCAN+rVV10 and rev-vdW-DF2 agree on the sign of the formation energy from the elements, and span 0.28 eV, or 6% of the largest. HSE06, screened hybrid, r²SCAN+rVV10 and rev-vdW-DF2 agree on its charge at mid-gap. From the vacuum, the 4 functionals' (+1/0) levels span 0.07 eV, or 4% of HSE06's gap. From the vacuum, the 4 functionals' (0/-1) levels span 0.19 eV, or 10% of HSE06's gap.", "states": [{"charge": 1, "method": "HSE06", "net_spin_μB": 0, "structure": "One Ir lies 0.33 Å inwards and 0.78 Å sideways from a site of Se, with 4 Mo at 2.35 (×2), 2.86 and 3.22 Å and 3 Se at 2.65 (×2) and 3.12 Å.", "Bader_charges_e": ["Ir -0.49"], "one_electron_levels_in_the_gap_eV": {"HSE06": ["0.92: empty, 52% on Mo, 28% on Ir, 19% on Se", "1.60: empty, 56% on Mo, 26% on Se, 18% on Ir", "1.79: empty, 73% on Mo, 21% on Se, 5% on Ir", "1.89: empty, 73% on Mo, 23% on Se"], "r²SCAN+rVV10 with spin–orbit coupling": ["0.28: empty", "0.47: empty", "1.00: empty", "1.07: empty", "1.15: empty", "1.24: empty"]}, "charge_correction_eV": 0.72, "nearest_atoms": ["Ir 0.00 0.00 1.28", "Mo 0.83 -1.67 -0.16", "Mo -1.03 1.55 -0.16", "Mo 2.21 1.28 -0.02", "Se -2.57 0.45 1.72", "Se -0.90 -2.45 1.72", "Se 0.64 0.37 -1.75", "Se 3.84 0.34 1.63", "Se 2.21 3.16 1.63", "Mo -2.59 -1.49 0.09", "Se -0.99 3.31 1.59", "Se 2.37 -2.51 1.59"], "next_states_found": [{"higher_by_eV": {"HSE06": 0.0}, "net_spin_μB": 2, "structure": "One Ir lies 0.09 Å inwards from a site of Se, with 3 Mo at 2.50 (×2) and 2.52 Å."}, {"higher_by_eV": {"HSE06": 0.14}, "net_spin_μB": 0, "structure": "One Ir lies 0.11 Å inwards and 0.08 Å sideways from a site of Se, with 3 Mo at 2.45 and 2.52 (×2) Å. Its moments are opposed (a broken-symmetry state), so this isn't a true gap between multiplets."}]}, {"charge": 0, "method": "HSE06", "net_spin_μB": 1, "structure": "One Ir lies on a site of Se, with 3 Mo at 2.53 and 2.58 (×2) Å.", "largest_moments_μB": ["Ir 0.85", "Mo 0.11", "Mo 0.07", "Mo -0.07", "Mo -0.07"], "Bader_charges_e": ["Ir -0.39"], "one_electron_levels_in_the_gap_eV": {"HSE06": ["1.84 (×2): up, empty, 68% on Mo, 22% on Se, 12% on Ir", "0.06: down, filled, 51% on Mo, 27% on Ir, 22% on Se", "0.12: down, filled, 56% on Mo, 25% on Ir, 19% on Se", "1.44: down, empty, 53% on Ir, 29% on Mo, 19% on Se", "1.87 (×2): down, empty, 71% on Mo, 19% on Se, 10% on Ir"], "r²SCAN+rVV10 with spin–orbit coupling": ["0.00: filled", "0.06: filled", "0.25 (×2): filled", "0.69: empty", "1.26: empty", "1.30: empty", "1.35: empty", "1.39: empty"]}, "nearest_atoms": ["Ir 0.00 0.00 1.64", "Mo 0.00 -1.86 -0.07", "Mo -1.67 0.96 -0.07", "Mo 1.68 0.96 -0.07", "Se -1.63 -2.77 1.61", "Se 1.63 -2.77 1.61", "Se -1.63 2.80 1.62", "Se 1.63 2.80 1.62", "Se -3.25 0.01 1.62", "Se 3.25 0.02 1.62", "Se 0.00 0.02 -1.71"], "next_states_found": [{"higher_by_eV": {"HSE06": 0.15}, "net_spin_μB": 1, "structure": "One Ir lies 0.28 Å inwards and 0.70 Å sideways from a site of Se, with 4 Mo at 2.37 (×2), 2.82 and 3.30 Å and 3 Se at 2.69 (×2) and 3.12 Å."}]}, {"charge": -1, "method": "HSE06", "net_spin_μB": 0, "structure": "One Ir lies on a site of Se, with 3 Mo at 2.53 Å.", "Bader_charges_e": ["Ir -0.54"], "one_electron_levels_in_the_gap_eV": {"HSE06": ["0.36: filled, 48% on Ir, 31% on Mo, 21% on Se", "0.58 (×2): filled, 44% on Ir, 38% on Mo, 18% on Se"], "r²SCAN+rVV10 with spin–orbit coupling": ["0.33 (×2): filled", "0.46 (×2): filled", "0.77 (×2): filled"]}, "charge_correction_eV": 0.71, "nearest_atoms": ["Ir 0.00 0.00 1.59", "Mo 1.66 0.96 -0.07", "Mo 0.00 -1.91 -0.07", "Mo -1.66 0.96 -0.07", "Se -1.62 2.80 1.61", "Se 1.61 -2.80 1.61", "Se 3.23 0.00 1.62", "Se 1.62 2.80 1.61", "Se -3.23 0.00 1.61", "Se -1.61 -2.80 1.61", "Se 0.00 0.00 -1.70"]}], "run_times": ["r²SCAN+rVV10 single point in our DFT code (48 atoms): 16 s on 4 vCPUs (AMD EPYC).", "r²SCAN+rVV10 rough relaxations of the search, up to eight in turn, in our DFT code, 18 runs (48 atoms): 55 to 2,863 s each on 4 vCPUs (AMD EPYC 9755).", "relaxations with a learned potential, and not DFT (48 atoms): 4 s on one shared H100.", "r²SCAN+rVV10 single point in our DFT code, 5 runs (108 atoms): 47 to 227 s each on 16 vCPUs (AMD EPYC, AMD EPYC 9755, Intel Xeon 6975P-C).", "r²SCAN+rVV10 relaxation in our DFT code, 9 runs (108 atoms): 152 to 528 s each on 16 vCPUs (AMD EPYC 9755, Intel Xeon 6975P-C).", "HSE06 single point in our DFT code (108 atoms): 18 s on one H200.", "HSE06 relaxation in our DFT code, 6 runs (108 atoms): 16 to 42 s each on one H100.", "HSE06 search for a lower electronic state in our DFT code, 4 runs (108 atoms): 49 to 73 s each on one H100.", "r²SCAN+rVV10 search for a lower electronic state in our DFT code, 4 runs (108 atoms): 623 to 1,228 s each on 16 vCPUs (AMD EPYC 9755).", "screened hybrid single point in our DFT code (108 atoms): 43 s on one H200.", "screened hybrid single point with a search for a lower electronic state in our DFT code, 3 runs (108 atoms): 64 to 212 s each on one H100.", "rev-vdW-DF2 single point in our DFT code (108 atoms): 30 s on 16 vCPUs (AMD EPYC).", "rev-vdW-DF2 relaxation with a search for a lower electronic state in our DFT code, 3 runs (108 atoms): 89 to 322 s each on 16 vCPUs (AMD EPYC 9755, Intel Xeon 6975P-C).", "r²SCAN+rVV10 spin–orbit single point in our DFT code (108 atoms): 20 s on one H200.", "r²SCAN+rVV10 spin–orbit single point with a search for a lower electronic state in our DFT code, 3 runs (108 atoms): 27 to 186 s each on one H100."]}